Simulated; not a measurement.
{"formula": "C9H7NO4", "space_group": "P2_1", "property": "band gap", "method": {"name": "HSE06, without phonons or spin–orbit coupling, but for the values that name the coupling", "program": "dft", "known_error": ""}, "notes": ["Coordinates of k are in the reciprocal axes of the conventional cell."], "values": {"band_gap_eV": 3.3, "gap_type": "indirect, but nearly direct", "valence_top_at": "Γ", "conduction_bottom_at": "zone-boundary point k = (0, 0, 0.5)", "least_direct_gap_eV": 3.32, "least_direct_gap_at": "zone-boundary point k = (0, 0, 0.5)", "band_gap_with_spin_orbit_eV": 3.3}, "structure": {"cell": {"a": 3.594, "b": 6.957, "c": 15.847, "beta": 98.82}, "sites": [["C", "2a", 0.0332, 0, 0.2844], ["C", "2a", 0.0502, 0.1259, 0.1431], ["C", "2a", 0.1137, 0.148, 0.2314], ["C", "2a", 0.0926, 0.4537, 0.8919], ["C", "2a", 0.1123, 0.3242, 0.7486], ["C", "2a", 0.1725, 0.3069, 0.8382], ["C", "2a", 0.1729, 0.1678, 0.6911], ["C", "2a", 0.2727, 0.1953, 0.6138], ["C", "2a", 0.3519, 0.0371, 0.5589], ["H", "2a", 0.097, 0.0174, 0.3531], ["H", "2a", 0.1145, 0.2411, 0.1018], ["H", "2a", 0.142, 0.022, 0.7128], ["H", "2a", 0.2357, 0.28, 0.2595], ["H", "2a", 0.1509, 0.4336, 0.9602], ["H", "2a", 0.3244, 0.3367, 0.5895], ["H", "2a", 0.3883, 0.7627, 0.5489], ["O", "2a", 0.2829, 0.0988, 0.9525], ["O", "2a", 0.2961, 0.8625, 0.5867], ["O", "2a", 0.4754, 0.5283, 0.1604], ["O", "2a", 0.4743, 0.065, 0.491], ["N", "2a", 0.3361, 0.1327, 0.8794]], "relaxed_in": "r²SCAN+rVV10", "starting_structure": "a measured one from the Crystallography Open Database"}, "ground_state": {"method": "r²SCAN+rVV10", "program": "dft", "energy_above_hull_meV_per_atom": 378, "band_gap_eV": 2.54, "magnetic_order": "none"}, "notes_on_the_results": {"notes": ["At their nearest, the two edges' k-points lie 0.20 Å⁻¹ apart.", "Spin–orbit coupling doesn't change the gap in r²SCAN on this structure, and so is taken not to change HSE06's.", "The remaining notes are on the crystal's structure and ground state.", "Its volume ends 6% smaller than in the measured structure from which it began. The calculation leaves out thermal and zero-point expansion."]}, "run_times": {"this_property": ["HSE06 single point with band energies (42 atoms, 30 k-points, bands at 6 k-points): 36 s on 16 vCPUs (AMD EPYC).", "r²SCAN single point (42 atoms, 30 k-points): 20 s on 4 vCPUs (AMD EPYC).", "r²SCAN single point (42 atoms, 108 k-points): 13 s on 16 vCPUs (AMD EPYC).", "r²SCAN single point with band energies, 2 runs (42 atoms, 30 k-points): 10 s (bands at 10 k-points) and 15 s (bands at 46 k-points) on 16 vCPUs (AMD EPYC).", "r²SCAN+SOC single point with band energies (42 atoms, 30 k-points, with a search for the band edges over many further k-points): 1.9 min on 16 vCPUs (AMD EPYC).", "Together these used 51 vCPU-minutes.", "Of these, the runs added for a study of the band edges with spin–orbit coupling (methods run: r²SCAN, r²SCAN+SOC) used 42 vCPU-minutes.", "A calculation may also rest on runs that weren't added for it."]}}